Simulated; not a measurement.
{"formula": "Co2MnAl", "space_group": "Fm-3m", "property": "plasma frequency and Fermi velocity", "method": {"name": "r²SCAN", "program": "The DFT code and BoltzTraP2 26.3.1", "known_error": "In our tests on 28 metals, its plasma frequencies missed the measured ones by 13% in the median and were mostly too high, most of all in the magnets Fe and FeSn, at 1.7 and 2.6 times the measured."}, "notes": ["BoltzTraP2 interpolated the bands from 897 irreducible k-points. The sums over the Fermi surface are at 300 K, without spin–orbit coupling. The plasma frequency is Drude's, unscreened. All electrons are taken to have one mean free path λ, which isn't calculated. Correlations that make electrons heavier are left out.", "These are the figures of the magnetic order that is given, and can change much with that order.", "The remaining notes are on the crystal's structure and ground state.", "r²SCAN can give a metal moments that are too large, or that the real one lacks, and can choose the wrong order."], "structure": {"cell": {"a": 5.661}, "sites": [["Co", "8c", 0.25, 0.25, 0.25], ["Mn", "4a", 0, 0, 0], ["Al", "4b", 0.5, 0.5, 0.5]], "relaxed_in": "r²SCAN", "starting_structure": "a calculated one from the Materials Project"}, "values": {"plasma_frequency_eV": 2.2, "rms_fermi_velocity_1e5_m_per_s": 2.32, "resistivity_times_mean_free_path_1e-16_ohm_m2": 26.6, "spin_polarisation_of_current_percent": 50}, "ground_state": {"method": "r²SCAN", "program": "dft", "energy_above_hull_meV_per_atom": 0, "magnetic_order": "ferromagnetic"}, "notes_on_the_results": {"notes": ["The mean plasma frequency is 1.91 eV for the majority spin and 1.10 eV for the minority spin, which add in squares. In these sums the two spins have 0.27 and 0.12 states per eV and atom, with root-mean-square velocities of 2.41 and 2.10 × 10⁵ m/s. With one relaxation time, the current's spin polarisation is 50%, in favour of the majority spin."]}, "run_times": {"this_property": ["r²SCAN single point with band energies, 6 runs (4 atoms, 17×17×17 k-mesh, spin-polarised): from 16 s (bands at 145 k-points) to 28 s (bands at 320 k-points) on 4 vCPUs (AMD EPYC), summing to 2.1 min.", "r²SCAN single point with band energies (4 atoms, 17×17×17 k-mesh, bands at 897 k-points, spin-polarised): 10 s on 16 vCPUs (AMD EPYC).", "BoltzTraP2, band interpolation and Boltzmann transport, 4 runs (4 atoms): from 11 s (9 bands, 72 irreducible k-points) to 22 s (9 bands, 897 irreducible k-points) on 4 vCPUs (AMD EPYC), summing to 56 s.", "Together these used 15 vCPU-minutes."]}}